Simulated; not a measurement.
{"formula": "CaAl2S4", "space_group": "Cccm", "property": "orbital make-up of the electronic states", "method": {"name": "r²SCAN, with Löwdin's projections of the states", "program": "our DFT code", "known_error": "In our tests on 61 crystals, our DFT code and VASP agreed within 0.05 eV on a centre and 1 point on a share nine times in ten, but another choice of orbitals often changes a share by 10 to 60% of itself, and typically moves a centre by 0.1 eV, or by 0.3 for an early metal's d and 0.7 for a metal's p."}, "notes": ["Our DFT code projects the states on free atoms' orbitals, made orthogonal by Löwdin's method, and our own script averages over energy, so counts and shares are approximate.", "A shell's centre is the mean energy of the middle 80% of its filled states, over all its element's atoms, and its marks are the means around their 10% and 90% points. Its count includes its share of the bonds, so a formally empty shell has one too.", "Energies are from the valence-band top, and states are counted down to −17 eV. A shell may have gaps between its marks, so its centre is a mean and needn't be a level. Weight in a distant band can pull a mark far out, and the centre too.", "The shares of the highest filled and the lowest empty state are means over any states that are degenerate with them. Those within 0.3 eV can differ, since a flatter band nearby can outweigh that state.", "The rest of the states lies in shells that aren't named, such as most elements' outer s, or in no orbital, as between the atoms. Most metals' empty p shells aren't projected on, so their neighbours' counts and shares take in part of that weight.", "The empty d shell of Ca is projected on for the shares, and not for the counts.", "The d shell of Ca is wide enough to take in part of the neighbours' states, so its weight in the filled states can be too high.", "The remaining notes are on the crystal's structure and ground state.", "The gap in r²SCAN is typically 20 to 30% too narrow, by our tests."], "caution": "The crystal's structure or ground state is in some doubt; see the notes after the results.", "values": {"filled_shells": {"Al 3p": {"electrons_per_atom": 1.6, "centre_eV": null, "lower_mark_eV": null, "upper_mark_eV": -1.4}, "S 3p": {"electrons_per_atom": 4.9, "centre_eV": -1.88, "lower_mark_eV": -4.3, "upper_mark_eV": -0.5}}, "shares_within_0.3_eV_of_the_valence_band_top_percent": {"S 3p": 94, "Ca 3d": 3, "Al 3p": 1, "the rest": 2}, "shares_within_0.3_eV_of_the_conduction_band_bottom_percent": {"Ca 3d": 64, "Al 3p": 4, "S 3p": 2, "the rest": 29}, "shares_of_the_highest_filled_state_percent": {"S 3p": 96, "Ca 3d": 1, "the rest": 2}, "shares_of_the_lowest_empty_state_percent": {"Ca 3d": 75, "Al 3p": 1, "the rest": 24}}, "structure": {"cell": {"a": 5.938, "b": 10.189, "c": 10.188}, "sites": [["Ca", "4a", 0, 0, 0.25], ["Al", "8l", 0.0012, 0.2631, 0], ["S", "8k", 0.25, 0.25, 0.1674], ["S", "8l", 0.23, 0.9163, 0]], "relaxed_in": "r²SCAN", "starting_structure": "a calculated one from the Alexandria database"}, "ground_state": {"method": "r²SCAN", "program": "our DFT code", "energy_above_hull_meV_per_atom": 14, "magnetic_order": "none"}, "notes_on_the_results": {"notes": ["Part of Al 3p lies far down, among the s bands, which pull its lower mark down to −12.2 eV, and can pull its centre too, which comes out at −6.23 eV, so neither is given as a value.", "The remaining notes are on the crystal's structure and ground state.", "The crystal lies 14 meV per atom above another structure of this formula, one from the Materials Project in space group Fddd."]}, "run_times": {"this_property": ["Our DFT code, r²SCAN single point with density of states, 2 runs (14 atoms, 75 k-points, 726-point k-mesh for the density of states): 17 to 21 s each on 16 vCPUs (AMD EPYC).", "Of these, the runs added for the analysis of the shells (methods run: r²SCAN) used 5.6 vCPU-minutes.", "Of these, the runs added for the analysis of the band edges (methods run: r²SCAN) used 4.5 vCPU-minutes.", "A calculation may also rest on runs that weren't added for it."]}}